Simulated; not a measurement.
{"formula": "ZrTi5Zn6", "space_group": "Immm", "property": "plasma frequency and Fermi velocity", "method": {"name": "r²SCAN", "program": "The DFT code and BoltzTraP2 26.3.1", "known_error": "In our tests on 28 metals, its plasma frequencies missed the measured ones by 13% in the median and were mostly too high, most of all in the magnets Fe and FeSn, at 1.7 and 2.6 times the measured."}, "notes": ["BoltzTraP2 interpolated the bands from 1178 irreducible k-points. The sums over the Fermi surface are at 300 K, without spin–orbit coupling. The plasma frequency is Drude's, unscreened. All electrons are taken to have one mean free path λ, which isn't calculated. Correlations that make electrons heavier are left out.", "These are the figures of the magnetic order that is given, and can change much with that order."], "caution": "The crystal's structure or ground state is in some doubt; see the notes after the results.", "structure": {"cell": {"a": 4.466, "b": 6.358, "c": 13.355}, "sites": [["Zr", "2a", 0, 0, 0], ["Ti", "2d", 0.5, 0, 0.5], ["Ti", "4i", 0, 0, 0.3289], ["Ti", "4j", 0.5, 0, 0.1611], ["Zn", "4h", 0, 0.2268, 0.5], ["Zn", "8l", 0, 0.2616, 0.1708]], "relaxed_in": "r²SCAN", "starting_structure": "a calculated one from the Alexandria database"}, "values": {"plasma_frequency_eV": 1.42, "rms_fermi_velocity_1e5_m_per_s": 2.25, "resistivity_times_mean_free_path_1e-16_ohm_m2": 58.8, "lowest_plasma_frequency_eV": 1.17, "highest_plasma_frequency_eV": 1.62, "resistivity_times_mean_free_path_along_best_axis_1e-16_ohm_m2": 44.7, "resistivity_times_mean_free_path_along_worst_axis_1e-16_ohm_m2": 87.8}, "ground_state": {"method": "r²SCAN", "program": "dft", "energy_above_hull_meV_per_atom": 38, "magnetic_order": "antiferromagnetic"}, "notes_on_the_results": {"notes": ["The plasma frequency is 1.62 eV along b, 1.44 along a and 1.17 along c, with a root mean square of 1.42. On their own k-mesh, these sums have 0.24 states per eV and atom at the Fermi level.", "The resistivity times λ is 44.7 × 10⁻¹⁶ Ω m² along b, 57.8 along a and 87.8 along c, with a harmonic mean of 58.8.", "The remaining notes are on the crystal's structure and ground state.", "Only some starts reach its moments, and DFT often gives such a metal moments that the real one lacks, so this one's may not be real."]}, "run_times": {"this_property": ["r²SCAN single point with band energies, 8 runs (12 atoms, 480 k-points, spin-polarised): from 46 s (bands at 192 k-points) to 2.4 min (bands at 320 k-points) on 16 vCPUs, summing to 10 min.", "BoltzTraP2, band interpolation and Boltzmann transport, 4 runs (12 atoms, 16 bands): from 4 s (77 irreducible k-points) to 13 s (1,178 irreducible k-points) on 4 vCPUs (AMD EPYC), summing to 28 s.", "Together these used 2.7 vCPU-hours."]}}